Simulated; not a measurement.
{"material": "amorphous Ge₃₂Si₂₆Ti₂₂Ta₂₀ oxide", "family": "optical oxide films and glasses", "design": {"base": "Ge", "second": "Ti", "second_percent": 22, "third": "Ta", "third_percent": 20, "fourth": "Si", "fourth_percent": 26}, "nominal_atomic_percent": {"Ge": 10.32, "O": 67.74, "Si": 8.39, "Ta": 6.45, "Ti": 7.1}, "method": "The learned potential PET-MAD-S 1.6 cooled 6 melts of about 98 atoms (starting temperature 3600 to 4100 K) at 79 to 89 K/ps, with its pressure corrected to DFT's, to 45% of their starting temperature, and then to 300 K in a few ps. r²SCAN+rVV10 then relaxed each glass's atoms and volume at 0 K. Springs kept the hot anions from pairing. So fast a quench leaves more disorder than a real glass has, and the composition may really crystallise or unmix. VASP then calculated the cells in r²SCAN+rVV10 at one k-point, without spin. A cell counts as relaxed if no force is over 0.15 eV/Å. A learned potential proposes how the ions follow a strain or a field, and directions in which it slides are pinned. That can leave one cell's modulus a fifth too high. The moduli are Voigt's averages, an upper bound. Neighbours are counted within 1.32 times the cation's usual distance to its three nearest anions, and their means are over the cations. The mean bond length averages each kind of bond's median. The formation energy is from the elements' crystals and molecules, whose runs had their own cutoff and k-meshes, with no correction. The electrons' responses are plain r²SCAN's. The spectrum is of independent electrons on a finer mesh, with the empty bands raised by HSE06's shift. Tauc's line is fitted where α is 30,000 to 200,000 per cm, and no gap is given where it ends well below the cells' lowest transitions. The index is at 633 nm, from ε∞ in a finite field, with that spectrum's dispersion.", "check_against_measurements": {"summary": "Against measurements on dense films and bulk glasses of oxides and oxynitrides, this method's mean error, and its root-mean-square error in a change, were: density 1% low and 5% (45 cases); Young's modulus 18% low and 21% (29 cases); index 1% high and 3% (34 cases); dielectric constant κ 3% low and 37% (76 cases); Tauc gap 13% low and 23% (31 cases, and 1 with no value). Over amorphous materials of all sorts, they were 1% high and 2% for 50 bond lengths, and 1% high and 13% for 53 coordination numbers. No formation energy or thermal conductivity was compared.", "properties": {"density": {"bar": "met", "least_change_taken_as_resolved": "12%"}, "Young's modulus": {"bar": "missed, with an error in a change of 21% (23% among films), against a bar of 11% and 64% for predicting no change", "least_change_taken_as_resolved": "26%"}, "refractive index": {"bar": "missed, with an error in a change of 4.1% among films, against a bar of 3.5% and 19% for predicting no change", "least_change_taken_as_resolved": "7%"}, "dielectric constant κ": {"bar": "missed, with an error in a change of 37% (45% among films), against a bar of 15% and 90% for predicting no change", "least_change_taken_as_resolved": "57%"}, "Tauc gap": {"bar": "missed, with an error in a change of 23%, against a bar of 9% and 39% for predicting no change", "least_change_taken_as_resolved": "26%"}, "mean bond length": {"bar": "missed, with an error in a change of 2.7% among films, against a bar of 2% and 22% for predicting no change", "least_change_taken_as_resolved": "4%"}, "mean coordination number": {"bar": "missed, with an error in a change of 13% (15% among films), against a bar of 10% and 69% for predicting no change", "least_change_taken_as_resolved": "17%"}}}, "density_g_per_cm3": {"mean": 4.197, "standard_error": 0.066, "cells": 6}, "youngs_modulus_gpa": {"mean": 66.548, "standard_error": 3.847, "cells": 6}, "refractive_index": {"mean": 1.827, "standard_error": 0.02, "cells": 4}, "static_dielectric_constant": {"mean": 9.256, "standard_error": 0.542, "cells": 4}, "tauc_gap_ev": {"mean": 4.649, "standard_error": 0.017, "cells": 4}, "mean_coordination": {"mean": 4.489, "standard_error": 0.04, "cells": 6}, "mean_bond_length_angstrom": {"mean": 1.789, "standard_error": 0.003, "cells": 6}, "formation_energy_ev_per_atom": {"mean": -2.638, "standard_error": 0.009, "cells": 6}, "reuss_lower_bound_on_youngs_modulus_gpa": 55.671, "neighbours": {"Ge": {"O": {"number": 4.066, "median_distance_angstrom": 1.749}}, "O": {"Ge": {"number": 0.622, "median_distance_angstrom": 1.749}, "Si": {"number": 0.491, "median_distance_angstrom": 1.623}, "Ta": {"number": 0.514, "median_distance_angstrom": 1.934}, "Ti": {"number": 0.511, "median_distance_angstrom": 1.849}}, "Si": {"O": {"number": 4.0, "median_distance_angstrom": 1.623}}, "Ta": {"O": {"number": 5.395, "median_distance_angstrom": 1.934}}, "Ti": {"O": {"number": 4.857, "median_distance_angstrom": 1.849}}}, "spectrum": {"note": "Near and below the gap it includes the defect states that so fast a quench leaves.", "photon_energy_ev": [3.6, 4.1, 4.6, 5.1, 5.6, 6.1, 6.6, 7.1, 7.6], "epsilon_2": [0.0, 0.0, 0.036, 0.317, 1.08, 2.236, 2.843, 3.1, 3.076]}, "notes_on_the_results": {"remarks": ["HSE06's highest filled and lowest empty levels at Γ, which may be a defect's, lie 4.30, 4.71, 4.78, 4.60 eV apart in the cells. It puts the six levels on each side of the gap 1.25 eV further apart, on average, than r²SCAN does.", "Tauc's line is fitted to the cells' mean r²SCAN spectrum of independent electrons, raised by that much, where α is 30,000 to 200,000 cm⁻¹. α first reaches 10,000 cm⁻¹ at 4.85 eV and 100,000 cm⁻¹ at 5.50 eV.", "The cells' own indices are 1.884, 1.789, 1.817, 1.815, and those cells' mean density is 4.204 g/cm³."]}, "run_times": ["melt and quench on the learned potential PET-MAD-S 1.6 (with VASP's single points, to correct its pressure), 6 runs (96 to 103 atoms): 7,819 to 9,837 s each on 4 vCPUs (AMD EPYC).", "r²SCAN+rVV10 relaxation in VASP, 6 runs (96 to 103 atoms): 1,436 to 5,153 s each on 16 vCPUs (AMD EPYC, Intel Xeon).", "r²SCAN response to a field in VASP, 4 runs (96 to 99 atoms): 1,287 to 2,978 s each on 16 vCPUs (AMD EPYC, Intel Xeon).", "r²SCAN+rVV10 force constants in VASP, 4 runs (96 to 99 atoms): 926 to 1,595 s each on 16 vCPUs (AMD EPYC).", "r²SCAN+rVV10 elastic constants in VASP, 6 runs (96 to 103 atoms): 1,757 to 2,960 s each on 16 vCPUs (AMD EPYC, Intel Xeon).", "HSE06 levels in VASP, 4 runs (96 to 99 atoms): 237 to 378 s each on 16 vCPUs (AMD EPYC, Intel Xeon).", "r²SCAN optical spectrum in VASP, 4 runs (96 to 99 atoms): 547 to 957 s each on 16 vCPUs (AMD EPYC, Intel Xeon).", "r²SCAN response to a field in VASP (again, by damped steps, as the Born charges had missed their sum rule), 2 runs (96 to 99 atoms): 1,726 to 1,823 s each on 16 vCPUs (Intel Xeon)."]}